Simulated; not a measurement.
{"formula": "PtS", "space_group": "P4_2/mmc", "property": "lattice thermal conductivity", "of": {"temperature_K": 300}, "method": {"name": "the phonons' Boltzmann equation with three-phonon, four-phonon and isotope scattering, and wave-like tunnelling between branches, on forces from r²SCAN", "program": "The DFT code, phono3py 4.13 and FourPhonon 1.3, with our own scripts for the force constants", "known_error": "In our test of r²SCAN near 300 K on 44 crystals that are bonded in three dimensions, it lay typically 13% above single crystals' measured values and 50% above polycrystals', and one in ten was off by a factor of 2."}, "notes": ["The conductivity is a mean over directions, for the perfect lattice as it is at 0 K, whether or not that survives to this temperature.", "The force constants were fitted to the forces in 96 randomly displaced supercells, with Born charges found by perturbation theory with r²SCAN.", "The strongest bonds set the cubic forces' share, which says little of a loosely held atom.", "The carriers' medians are weighted by the heat that each mode carries, and that of the free path needn't be the product of the other two. These medians follow whichever modes still carry the heat, so more scattering can raise them.", "Branches are counted from the lowest at each wavevector.", "The phonons' mesh has 3,971 wavevectors, and a listed mode's share of the heat is that of all its equivalent wavevectors together. The modes nearest Γ also stand for the longer waves that the mesh misses, so their shares, and those of the lowest frequencies, depend on the mesh.", "The grains' walls are taken to scatter every phonon.", "Wavevectors q are in the reciprocal axes of the conventional cell.", "The values leave out spin–orbit coupling."], "caution": "The crystal's structure or ground state is in some doubt; see the notes after the results.", "values": {"conductivity_W_per_m_K": 75, "conductivity_by_axis_W_per_m_K": {"a": 76, "b": 76, "c": 73}, "isotopically_pure_conductivity_W_per_m_K": 79, "conductivity_in_100_nm_grains_W_per_m_K": 27, "lattice_thermal_diffusivity_mm2_per_s": 39, "isochoric_heat_capacity_MJ_per_m3_K": 1.92, "heat_carriers": {"median_free_path_nm": 190, "median_speed_km_per_s": 2.5, "median_lifetime_ps": 71, "percent_of_heat_capacity_that_carries_half_the_heat": 5.3}, "frequency_below_which_heat_is_carried_cm-1": {"50%": 70, "90%": 137}, "percent_of_heat_by_frequency_cm-1": {"0 to 20": 7, "20 to 40": 18, "40 to 60": 16, "60 to 80": 15, "80 to 100": 14, "100 to 120": 13, "120 to 140": 8, "140 to 160": 5, "over 160": 4}, "percent_of_heat_by_branch": {"1": 26, "2": 29, "3": 24, "4": 7, "5": 8, "6": 4, "7 to 12": 3}, "modes_that_carry_the_most_heat": [{"branch": 3, "at": "q = (1/19, 0, 0)", "equivalent_wavevectors": 4, "frequency_cm-1": 23, "speed_km_per_s": 4.4, "lifetime_ps": 590, "percent_of_heat": 1.7}, {"branch": 3, "at": "q = (1/19, 0, 1/11)", "equivalent_wavevectors": 8, "frequency_cm-1": 34, "speed_km_per_s": 4.9, "lifetime_ps": 280, "percent_of_heat": 1.6}, {"branch": 2, "at": "q = (1/19, 0, 1/11)", "equivalent_wavevectors": 8, "frequency_cm-1": 18, "speed_km_per_s": 2.6, "lifetime_ps": 700, "percent_of_heat": 1.1}, {"branch": 3, "at": "q = (1/19, 1/19, 1/11)", "equivalent_wavevectors": 8, "frequency_cm-1": 38, "speed_km_per_s": 4.7, "lifetime_ps": 220, "percent_of_heat": 1.0}, {"branch": 3, "at": "q = (0, 0, 1/11)", "equivalent_wavevectors": 2, "frequency_cm-1": 28, "speed_km_per_s": 5.6, "lifetime_ps": 450, "percent_of_heat": 1.0}, {"branch": 1, "at": "q = (1/19, 0, 1/11)", "equivalent_wavevectors": 8, "frequency_cm-1": 11, "speed_km_per_s": 1.7, "lifetime_ps": 1300, "percent_of_heat": 0.9}, {"branch": 3, "at": "q = (2/19, 1/19, 1/11)", "equivalent_wavevectors": 16, "frequency_cm-1": 52, "speed_km_per_s": 4.2, "lifetime_ps": 120, "percent_of_heat": 0.8}, {"branch": 3, "at": "q = (1/19, 1/19, 0)", "equivalent_wavevectors": 4, "frequency_cm-1": 27, "speed_km_per_s": 3.8, "lifetime_ps": 450, "percent_of_heat": 0.8}], "heat_capacity_weighted_anharmonic_linewidth_percent_of_frequency": 0.21, "cubic_forces_at_classical_thermal_displacements_percent_of_harmonic": 13, "four_phonon_percent_of_heat_carrying_phonons_scattering": 9, "tunnelling_percent_of_conductivity": 0}, "structure": {"cell": {"a": 3.495, "c": 6.112}, "sites": [["Pt", "2c", 0, 0.5, 0], ["S", "2e", 0, 0, 0.25]], "relaxed_in": "r²SCAN", "starting_structure": "a measured one from the Crystallography Open Database"}, "ground_state": {"method": "r²SCAN", "program": "dft", "energy_above_hull_meV_per_atom": 0, "magnetic_order": "none"}, "notes_on_the_results": {"notes": ["The conductivity would be 12% higher without four-phonon scattering, and 4% lower in the relaxation-time approximation.", "Our own correction for the longest sound waves, which phono3py's mesh samples poorly, gives 5% of the conductivity.", "A separate calculation of its harmonic spectrum, by frozen waves, found no imaginary mode at its own wavevectors.", "The remaining notes are on the crystal's structure and ground state.", "Learned potentials relaxed some other structures of this formula and put them higher, and DFT didn't calculate them, so one may still be lower.", "At its size, the gap in r²SCAN is typically 20 to 40% too narrow, by our tests, and can be under half the real one."]}, "run_times": {"this_property": ["Drawing of randomly displaced supercells: 1 s on 4 vCPUs (AMD EPYC).", "r²SCAN single point, 16 runs: from 10 s (28 atoms, 20 k-points) to 21 s (32 atoms, 3×3×3 k-mesh) on 16 vCPUs, summing to 3.6 min.", "r²SCAN single point, 84 runs: from 10 s (16 atoms, 3×3×3 k-mesh) to 67 s (32 atoms, 12 k-points) on 4 vCPUs, summing to 36 min.", "r²SCAN DFPT permittivity and Born charges with their ground state (4 atoms, 486 k-points, 800-point k-mesh for the field's response in a reduced basis): 3.7 min on 4 vCPUs (Intel Xeon).", "phono3py and FourPhonon, phonon Boltzmann transport with three-phonon scattering and randomly sampled four-phonon processes, after a fit of force constants to given forces (4 atoms, 3,971 three-phonon q-points): 3.0 min on 16 vCPUs (Intel Xeon).", "Together these used 4.4 vCPU-hours."]}}